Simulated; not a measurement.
{"formula": "YIn3Cl6", "space_group": "P2_1/c", "property": "Bader charges", "method": {"name": "r²SCAN+rVV10, with Bader's analysis of the density", "program": "our DFT code", "known_error": "In our tests on over 100 crystals, our DFT code's and VASP's mean charges of an element differed by 0.01 e in the median, and by about 0.3 e at most, in perchlorates, where our DFT code's match a calculation with all the electrons."}, "notes": ["A Bader charge is not an oxidation state: in a salt it's usually smaller, and in an alloy it also counts how the atoms share the space.", "Our own script averages the atoms' charges, and gives any maximum of the density on a bond between two like atoms of a non-metal or metalloid to those atoms.", "The remaining notes are on the crystal's structure and ground state.", "The gap of a halide in r²SCAN+rVV10 is typically 25 to 35% too narrow, by our tests."], "values": {"mean_charges_e": {"Y": 2.17, "In": 0.81, "Cl": -0.76}, "mean_basin_volumes_Å3": {"Y": 13.8, "In": 30.0, "Cl": 32.2}}, "structure": {"cell": {"a": 6.923, "b": 8.486, "c": 11.559, "beta": 118.7}, "sites": [["Y", "2a", 0, 0, 0], ["In", "2d", 0.5, 0, 0.5], ["In", "4e", 0.3063, 0.0806, 0.7565], ["Cl", "4e", 0.0801, 0.0782, 0.2399], ["Cl", "4e", 0.2331, 0.7404, 0.0853], ["Cl", "4e", 0.3577, 0.1509, 0.0337]], "relaxed_in": "r²SCAN+rVV10", "starting_structure": "a calculated one from the Alexandria database"}, "ground_state": {"method": "r²SCAN+rVV10", "program": "our DFT code", "energy_above_hull_meV_per_atom": 35, "magnetic_order": "none"}, "run_times": {"this_property": ["Our DFT code, r²SCAN+rVV10 single point with Bader charges (20 atoms, 72 k-points): 9 s on 16 vCPUs (AMD EPYC)."]}}